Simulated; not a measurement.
{"formula": "Rb2MnSnBr6", "space_group": "Fm-3m", "property": "Mössbauer parameters", "of": {"nucleus": "119Sn"}, "method": {"name": "r²SCAN+rVV10", "program": "dft", "known_error": "In our tests its isomer shifts missed 27 measured ones by 0.12 mm/s on average, and its splittings were typically a quarter off, and too large for tin(II)."}, "notes": ["The parameters are for atoms at rest. Velocities are for the γ ray of 23.87 keV. They are calculated without the U, on the structure and in the magnetic order that r²SCAN+U+rVV10 gave. The splitting has the sign of eQVzz, for the excited level's tabulated quadrupole moment Q of −132 mb (Stone, IAEA, INDC(NDS)-0833, 2021).", "The hyperfine field rests on the calculated magnetic order, leaves out its orbital and dipolar parts, and isn't given as a value. At Sb in Pd₂MnSb it was 15% too large (Phys. Rev. C 13, OSTI 7362589).", "The isomer shift is against CaSnO₃ or SnO₂, from the density at the nucleus by a straight line that is fitted to the measured shifts of 27 sites. How well it ranks similar crystals hasn't been tested.", "Spin–orbit coupling is left out, which can move the gradients at and beside Sn. In our tests it moved some heavy elements' by next to nothing, and Bi's in Bi₂Se₃ by over half.", "The gradients are those of the magnetic state, whose order, uneven filling of the orbitals or slight distortion can give a site a gradient or an asymmetry that the structure's symmetry forbids.", "The remaining notes are on the crystal's structure and ground state.", "In our tests on five chlorides and bromides, the gap in r²SCAN with a U was up to 1.5 eV too narrow.", "r²SCAN+U+rVV10 can choose the wrong magnetic order, or give one to a crystal that really has none."], "values": {"sites": {"Sn": {"isomer_shift_mm_per_s": 4.16, "quadrupole_splitting_mm_per_s": 0.03, "Vzz_1e21_V_per_m2": -0.35, "asymmetry": 0, "Vzz_axis": "along ⟨111⟩", "contact_hyperfine_field_T": null}}}, "structure": {"cell": {"a": 11.086}, "sites": [["Rb", "8c", 0.25, 0.25, 0.25], ["Mn", "4a", 0, 0, 0], ["Sn", "4b", 0.5, 0.5, 0.5], ["Br", "24e", 0.2395, 0, 0]], "relaxed_in": "r²SCAN+U+rVV10 (U = 1.7 eV on Mn)", "starting_structure": "a calculated one from the Open Quantum Materials Database"}, "ground_state": {"method": "r²SCAN+U+rVV10", "program": "dft", "energy_above_hull_meV_per_atom": 49, "magnetic_order": "antiferromagnetic"}, "notes_on_the_results": {"notes": ["At Sn the calculation gives a contact hyperfine field of zero.", "By Löwdin's projections, Sn's valence shell holds 1.93 s and 1.50 p electrons, of which the p orbital along the axis of Vzz holds 0.50 electrons, and the two across it 0.50 each on average. These counts move charge from anions to cations, so they compare only between sites with like neighbours, and to about 0.03 electron. In our tests an imbalance of under 0.2 electron followed the gradient poorly. In a few test crystals an s electron was worth about +3.6 mm/s of shift, and a p electron −0.4.", "The structure's symmetry would allow no gradient at Sn, but the magnetic order, or a distortion too slight to be shown, breaks that symmetry."]}, "run_times": {"this_property": ["r²SCAN+rVV10 single point (20 atoms, 16 k-points, spin-polarised): 30 s on 4 vCPUs (Intel Xeon).", "r²SCAN+rVV10 single point (20 atoms, 64 k-points, spin-polarised): 9 s on 16 vCPUs (Intel Xeon).", "r²SCAN+rVV10 single point with electric field gradients (20 atoms, 64 k-points, spin-polarised): 33 s on 16 vCPUs (Intel Xeon).", "r²SCAN+rVV10 single point (20 atoms, 64 k-points, spin-polarised): 33 s on 16 vCPUs (Intel Xeon).", "Together these used 22 vCPU-minutes."]}}